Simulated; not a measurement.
{"formula": "ScAlCO", "space_group": "P6_3mc", "property": "spontaneous polarisation and its reversal", "method": {"name": "r²SCAN, with a search for a non-polar structure from which the Berry phase could be followed, at 0 K", "program": "The DFT code, with our own scripts for that search", "known_error": "The error of these figures isn't known, since our tests against measurement counted no such run."}, "notes": ["Of three far references that were found, DFT was given only the two that a learned potential, PET-OMat, chose after relaxing each itself. No value here is the potential's.", "References were sought only in the crystal's primitive cell. An antipolar order that needs a larger cell wasn't tried, and could lie far lower, even below the crystal.", "The search can miss a real ferroelectric, as in our tests it did NaNO₂, which reverses by turning its groups.", "The remaining notes are on the crystal's structure and ground state.", "The gap in r²SCAN is typically 20 to 30% too narrow, by our tests."], "caution": "Some of these results are doubtful; see the notes after them.", "values": {"spontaneous_polarisation_μC_per_cm2": null, "switching_barrier_upper_bound_meV_per_atom": null, "polar_well_depth_upper_bound_meV_per_atom": null, "ideal_switching_field_upper_bound_MV_per_cm": null}, "structure": {"cell": {"a": 3.245, "c": 10.177}, "sites": [["Sc", "2b", "1/3", "2/3", 0], ["Al", "2a", 0, 0, 0.2167], ["C", "2b", "1/3", "2/3", 0.6381], ["O", "2a", 0, 0, 0.3932]], "relaxed_in": "r²SCAN", "starting_structure": "a calculated one from the Materials Project"}, "ground_state": {"method": "r²SCAN", "program": "dft", "energy_above_hull_meV_per_atom": 0, "magnetic_order": "none"}, "notes_on_the_results": {"notes": ["This run failed a check, so its figures are only in these notes, as calculated, and aren't given as values. The non-polar structure that was found is so distant that, without a firm path to it, it says little of the polar well.", "No polarisation or barrier is given. The reference is a non-polar structure halfway to the reversed crystal, but it has no gap, or one under 0.15 eV, in r²SCAN (whose gaps are usually too narrow). Each atom is taken straight to a nearby place of its kind in the reversed copy, so routes on which a group turns far, and most on which layers slide, aren't tried.", "Relaxed with its symmetry held, the reference has space group C2/c, and came out 617 meV per atom above the crystal.", "With its own axes and origin, it has a = 3.354 Å, b = 6.865 Å, c = 8.553 Å and beta = 92.73°, with Sc at 4e (0, 0.7028, 0.25), Al at 4a (0, 0, 0), C at 4c (0.25, 0.25, 0) and O at 4e (0, 0.0109, 0.25).", "Another reference, in space group C2/c, lies 667 meV per atom above the crystal. It gives no polarisation, since it has no gap, or one under 0.15 eV, in r²SCAN (whose gaps are usually too narrow).", "The reference lies so high that it says little of how firmly the crystal is polar, and no depth is given for the polar well.", "The search found only far references, which take a large shear, or a shift of over 1.2 Å for some atom or 0.56 Å as a root mean square. A real crystal may well not switch by so long a route."]}, "run_times": {"this_property": ["The learned potential PET-OMat, screening of polarisation-switching paths (8 atoms, 3 paths): 17 s on 4 vCPUs (AMD EPYC).", "r²SCAN relaxation, 2 runs (8 atoms, 96 k-points): 14 s (10 steps) and 17 s (11 steps) on 4 vCPUs (AMD EPYC).", "r²SCAN relaxation, 2 runs (8 atoms): 8 s (384 k-points, 4 steps) and 10 s (432 k-points, 5 steps) on 16 vCPUs (AMD EPYC).", "r²SCAN single point, 2 runs (8 atoms, 882 k-points): 8 s each on 16 vCPUs (AMD EPYC).", "r²SCAN single point with band energies, 2 runs (8 atoms, 480 k-points): 10 s (bands at 608 k-points) and 18 s (bands at 2,196 k-points) on 16 vCPUs (AMD EPYC).", "r²SCAN single point with band energies, 2 runs (8 atoms, 480 k-points): 10 s (bands at 23 k-points) and 12 s (bands at 13 k-points) on 4 vCPUs (AMD EPYC).", "Together these used 21 vCPU-minutes."]}}